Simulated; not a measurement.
{"material": "amorphous Ta₀.₅Ti₀.₅O₁.₆₄N₀.₄₁ on GaN", "family": "amorphous insulators on GaN and silicon carbide", "design": {"channel": "GaN", "host": "Ti", "guest": "Ta", "share": 0.5, "nitrogen": 0.2}, "what": "one periodic stack of amorphous Ta₀.₅Ti₀.₅O₁.₆₄N₀.₄₁ and GaN(0001), with two interfaces", "formula": "Ga120Ta18Ti18H18N136O66", "method": "Quenched from the melt with the learned potential PET-MAD, and partly relaxed in r²SCAN with the channel's inner planes held. The barriers use this stack's line-up, HSE06 edges for the channel, and dielectric-dependent PBE0 edges for the vibrating glass. The channel is two mirrored halves, whose backs are capped with hydrogen and face each other across a gap.", "check_against_measurements": {"summary": "Barriers for holes were compared with 18 photoemission values from three groups, mostly of simple oxides on GaN. A change of insulator within one group's values was 0.63 eV off, against 1.03 eV for predicting no change, but among the metal oxides alone it was hardly better than predicting no change. Barriers for electrons failed the same check (1.6 eV off, no better than no change), and oxynitrides, the interface's own dipole and the other properties are unchecked.", "properties": {"barrier for holes": {"bar": "missed, with an error in a change of 0.63 eV, where 0.5 was allowed and predicting no change gives 1.03", "least_change_taken_as_resolved": "0.65 eV"}}, "failed": {"barrier for electrons": "an error in a change of 1.63 eV, against a bar of 0.50 and 1.60 for predicting no change"}}, "known_limit": "Against 12 measured cases on GaN and SiC, ten of this method's conduction edges were within about 0.8 eV, as often high as low. MgO's was about 3 eV too low, and that of an oxide of Al and Ti 1.5 eV too high. So a change in the barrier for electrons between insulators was no better than predicting none.", "caveats": ["By our own rule, a cell is partly crystallised if its cations' strongest Bragg peak is over half a perfect crystal's. Glassy ones have 0.15 to 0.4 of it, and some lie between.", "The hybrid's gaps of these glasses can miss those of real films by about 2 eV either way. Silica's is 9.9 eV against a measured 8.9 (Afanas'ev and Stesmans, 2000), and MgO's barriers on GaN are 2.3 eV for holes and 0.1 for electrons, against a measured 1.2 and 2.8 (Supardan and colleagues, 2019)."], "against_photoemission": "This very pair wasn't compared. In the check's Ta₂O₅ on GaN, the insulator's conduction edge over the channel's valence edge is 0.78 eV above one group's measured value, and the barrier for holes is 0.44 eV above one group's measured value. In the check's TiO₂ on GaN, the insulator's conduction edge over the channel's valence edge is 0.53 eV above one group's measured value, and the barrier for holes is 0.34 eV above one group's measured value. Nitrogen moves the valence edge, and this design may miss by another amount.", "quench_ps": 13.8, "partly_crystallised": false, "strongest_bragg_peak_of_the_cations": 0.414, "barriers_ev": {"electrons": 0.412, "holes": 0.118}, "r2scan_gap_at_one_k_point_ev": 1.989, "largest_force_left_ev_angstrom": 0.085, "structure_from_learned_potential": {"lattice_angstrom": [[9.567, 5.524, 0.0], [-9.567, 5.524, 0.0], [0.0, 0.0, 46.83]], "sites_fractional": [["Ga", 0.9963, 0.5052, 0.6003], ["Ga", 0.1622, 0.8354, 0.5942], ["Ga", 0.997, 0.0055, 0.5997], ["Ga", 0.1633, 0.3345, 0.5986], ["Ga", 0.3282, 0.6677, 0.5979], ["Ga", 0.3288, 0.1706, 0.597], ["Ga", 0.5, 0.5055, 0.5971], ["Ga", 0.6655, 0.8357, 0.5987], ["Ga", 0.4947, 0.0042, 0.6006], ["Ga", 0.6673, 0.3372, 0.5987], ["Ga", 0.8271, 0.6696, 0.6001], ["Ga", 0.8272, 0.1662, 0.5998], ["N", 0.1624, 0.6661, 0.584], ["N", 0.3329, 0.0049, 0.5841], ["N", 0.1624, 0.1692, 0.5844], ["N", 0.3284, 0.5018, 0.5845], ["N", 0.4959, 0.8373, 0.587], ["N", 0.4993, 0.3358, 0.5857], ["N", 0.6655, 0.6712, 0.5837], ["N", 0.8311, 0.0039, 0.5851], ["N", 0.662, 0.1666, 0.5855], ["N", 0.832, 0.5052, 0.5859], ["N", 0.9936, 0.837, 0.5856], ["N", 0.9945, 0.3359, 0.5873], ["Ga", 0.166, 0.6654, 0.5429], ["Ga", 0.3347, 0.0012, 0.5429], ["Ga", 0.1656, 0.1666, 0.5432], ["Ga", 0.3326, 0.5001, 0.5433], ["Ga", 0.4998, 0.8342, 0.5442], ["Ga", 0.5004, 0.3338, 0.5436], ["Ga", 0.6671, 0.6676, 0.5431], ["Ga", 0.8333, 0.0006, 0.5438], ["Ga", 0.6661, 0.1662, 0.5439], ["Ga", 0.8336, 0.5012, 0.544], ["Ga", 0.9976, 0.8337, 0.5436], ["Ga", 0.999, 0.3337, 0.5444], ["N", 0.0, 0.5, 0.53], ["N", 0.1667, 0.8333, 0.53], ["N", 0.0, 0.0, 0.53], ["N", 0.1667, 0.3333, 0.53], ["N", 0.3333, 0.6667, 0.53], ["N", 0.3333, 0.1667, 0.53], ["N", 0.5, 0.5, 0.53], ["N", 0.6667, 0.8333, 0.53], ["N", 0.5, 0.0, 0.53], ["N", 0.6667, 0.3333, 0.53], ["N", 0.8333, 0.6667, 0.53], ["N", 0.8333, 0.1667, 0.53], ["Ga", 0.0, 0.5, 0.4882], ["Ga", 0.1667, 0.8333, 0.4882], ["Ga", 0.0, 0.0, 0.4882], ["Ga", 0.1667, 0.3333, 0.4882], ["Ga", 0.3333, 0.6667, 0.4882], ["Ga", 0.3333, 0.1667, 0.4882], ["Ga", 0.5, 0.5, 0.4882], ["Ga", 0.6667, 0.8333, 0.4882], ["Ga", 0.5, 0.0, 0.4882], ["Ga", 0.6667, 0.3333, 0.4882], ["Ga", 0.8333, 0.6667, 0.4882], ["Ga", 0.8333, 0.1667, 0.4882], ["N", 0.1667, 0.6667, 0.4745], ["N", 0.3333, 1.0, 0.4745], ["N", 0.1667, 0.1667, 0.4745], ["N", 0.3333, 0.5, 0.4745], ["N", 0.5, 0.8333, 0.4745], ["N", 0.5, 0.3333, 0.4745], ["N", 0.6667, 0.6667, 0.4745], ["N", 0.8333, 1.0, 0.4745], ["N", 0.6667, 0.1667, 0.4745], ["N", 0.8333, 0.5, 0.4745], ["N", 0.0, 0.8333, 0.4745], ["N", 1.0, 0.3333, 0.4745], ["Ga", 0.1667, 0.6667, 0.4328], ["Ga", 0.3333, 1.0, 0.4328], ["Ga", 0.1667, 0.1667, 0.4328], ["Ga", 0.3333, 0.5, 0.4328], ["Ga", 0.5, 0.8333, 0.4328], ["Ga", 0.5, 0.3333, 0.4328], ["Ga", 0.6667, 0.6667, 0.4328], ["Ga", 0.8333, 1.0, 0.4328], ["Ga", 0.6667, 0.1667, 0.4328], ["Ga", 0.8333, 0.5, 0.4328], ["Ga", 0.0, 0.8333, 0.4328], ["Ga", 1.0, 0.3333, 0.4328], ["N", 0.0, 0.5, 0.4191], ["N", 0.1667, 0.8333, 0.4191], ["N", 0.0, 0.0, 0.4191], ["N", 0.1667, 0.3333, 0.4191], ["N", 0.3333, 0.6667, 0.4191], ["N", 0.3333, 0.1667, 0.4191], ["N", 0.5, 0.5, 0.4191], ["N", 0.6667, 0.8333, 0.4191], ["N", 0.5, 0.0, 0.4191], ["N", 0.6667, 0.3333, 0.4191], ["N", 0.8333, 0.6667, 0.4191], ["N", 0.8333, 0.1667, 0.4191], ["Ga", 0.0, 0.5, 0.3773], ["Ga", 0.1667, 0.8333, 0.3773], ["Ga", 0.0, 0.0, 0.3773], ["Ga", 0.1667, 0.3333, 0.3773], ["Ga", 0.3333, 0.6667, 0.3773], ["Ga", 0.3333, 0.1667, 0.3773], ["Ga", 0.5, 0.5, 0.3773], ["Ga", 0.6667, 0.8333, 0.3773], ["Ga", 0.5, 0.0, 0.3773], ["Ga", 0.6667, 0.3333, 0.3773], ["Ga", 0.8333, 0.6667, 0.3773], ["Ga", 0.8333, 0.1667, 0.3773], ["N", 0.1667, 0.6667, 0.3636], ["N", 0.3333, 1.0, 0.3636], ["N", 0.1667, 0.1667, 0.3636], ["N", 0.3333, 0.5, 0.3636], ["N", 0.5, 0.8333, 0.3636], ["N", 0.5, 0.3333, 0.3636], ["N", 0.6667, 0.6667, 0.3636], ["N", 0.8333, 1.0, 0.3636], ["N", 0.6667, 0.1667, 0.3636], ["N", 0.8333, 0.5, 0.3636], ["N", 0.0, 0.8333, 0.3636], ["N", 1.0, 0.3333, 0.3636], ["H", 0.3333, 1.0, 0.3418], ["H", 0.1667, 0.1667, 0.3418], ["H", 0.3333, 0.5, 0.3418], ["H", 0.5, 0.8333, 0.3418], ["H", 0.6667, 0.6667, 0.3418], ["H", 0.6667, 0.1667, 0.3418], ["H", 0.8333, 0.5, 0.3418], ["H", 0.0, 0.8333, 0.3418], ["H", 1.0, 0.3333, 0.3418], ["Ga", 0.0019, 0.4999, 0.9996], ["Ga", 0.1672, 0.8341, 0.0002], ["Ga", 0.0007, 0.9994, 0.9999], ["Ga", 0.1675, 0.3334, 0.0013], ["Ga", 0.3361, 0.6698, 0.0028], ["Ga", 0.3333, 0.1667, 0.0009], ["Ga", 0.4997, 0.499, 0.0008], ["Ga", 0.6696, 0.8322, 0.0026], ["Ga", 0.5007, 0.9998, 0.0005], ["Ga", 0.6686, 0.337, 0.9972], ["Ga", 0.8313, 0.6666, 0.9986], ["Ga", 0.8328, 0.1654, 0.9991], ["N", 0.1663, 0.6678, 0.0142], ["N", 0.3349, 0.0012, 0.0137], ["N", 0.1666, 0.1667, 0.0141], ["N", 0.3343, 0.5009, 0.0144], ["N", 0.5025, 0.8353, 0.0149], ["N", 0.5013, 0.3319, 0.0135], ["N", 0.6647, 0.6632, 0.0148], ["N", 0.8372, 0.003, 0.0146], ["N", 0.6666, 0.1701, 0.0125], ["N", 0.8355, 0.5008, 0.0124], ["N", 0.9994, 0.8308, 0.0137], ["N", 0.9991, 0.3315, 0.0133], ["Ga", 0.1659, 0.6668, 0.0556], ["Ga", 0.3336, 0.0001, 0.0555], ["Ga", 0.1664, 0.1662, 0.0556], ["Ga", 0.3339, 0.5, 0.0559], ["Ga", 0.5007, 0.834, 0.0561], ["Ga", 0.5009, 0.3331, 0.0552], ["Ga", 0.6667, 0.6659, 0.0558], ["Ga", 0.8346, 0.0012, 0.0556], ["Ga", 0.667, 0.1679, 0.0547], ["Ga", 0.8334, 0.5002, 0.0545], ["Ga", 0.9995, 0.8326, 0.0551], ["Ga", 0.9994, 0.3328, 0.0552], ["N", 0.0, 0.5, 0.0691], ["N", 0.1667, 0.8333, 0.0691], ["N", 0.0, 0.0, 0.0691], ["N", 0.1667, 0.3333, 0.0691], ["N", 0.3333, 0.6667, 0.0691], ["N", 0.3333, 0.1667, 0.0691], ["N", 0.5, 0.5, 0.0691], ["N", 0.6667, 0.8333, 0.0691], ["N", 0.5, 0.0, 0.0691], ["N", 0.6667, 0.3333, 0.0691], ["N", 0.8333, 0.6667, 0.0691], ["N", 0.8333, 0.1667, 0.0691], ["Ga", 0.0, 0.5, 0.1109], ["Ga", 0.1667, 0.8333, 0.1109], ["Ga", 0.0, 0.0, 0.1109], ["Ga", 0.1667, 0.3333, 0.1109], ["Ga", 0.3333, 0.6667, 0.1109], ["Ga", 0.3333, 0.1667, 0.1109], ["Ga", 0.5, 0.5, 0.1109], ["Ga", 0.6667, 0.8333, 0.1109], ["Ga", 0.5, 0.0, 0.1109], ["Ga", 0.6667, 0.3333, 0.1109], ["Ga", 0.8333, 0.6667, 0.1109], ["Ga", 0.8333, 0.1667, 0.1109], ["N", 0.1667, 0.6667, 0.1246], ["N", 0.3333, 1.0, 0.1246], ["N", 0.1667, 0.1667, 0.1246], ["N", 0.3333, 0.5, 0.1246], ["N", 0.5, 0.8333, 0.1246], ["N", 0.5, 0.3333, 0.1246], ["N", 0.6667, 0.6667, 0.1246], ["N", 0.8333, 1.0, 0.1246], ["N", 0.6667, 0.1667, 0.1246], ["N", 0.8333, 0.5, 0.1246], ["N", 0.0, 0.8333, 0.1246], ["N", 1.0, 0.3333, 0.1246], ["Ga", 0.1667, 0.6667, 0.1664], ["Ga", 0.3333, 1.0, 0.1664], ["Ga", 0.1667, 0.1667, 0.1664], ["Ga", 0.3333, 0.5, 0.1664], ["Ga", 0.5, 0.8333, 0.1664], ["Ga", 0.5, 0.3333, 0.1664], ["Ga", 0.6667, 0.6667, 0.1664], ["Ga", 0.8333, 1.0, 0.1664], ["Ga", 0.6667, 0.1667, 0.1664], ["Ga", 0.8333, 0.5, 0.1664], ["Ga", 0.0, 0.8333, 0.1664], ["Ga", 1.0, 0.3333, 0.1664], ["N", 0.0, 0.5, 0.18], ["N", 0.1667, 0.8333, 0.18], ["N", 0.0, 0.0, 0.18], ["N", 0.1667, 0.3333, 0.18], ["N", 0.3333, 0.6667, 0.18], ["N", 0.3333, 0.1667, 0.18], ["N", 0.5, 0.5, 0.18], ["N", 0.6667, 0.8333, 0.18], ["N", 0.5, 0.0, 0.18], ["N", 0.6667, 0.3333, 0.18], ["N", 0.8333, 0.6667, 0.18], ["N", 0.8333, 0.1667, 0.18], ["Ga", 0.0, 0.5, 0.2218], ["Ga", 0.1667, 0.8333, 0.2218], ["Ga", 0.0, 0.0, 0.2218], ["Ga", 0.1667, 0.3333, 0.2218], ["Ga", 0.3333, 0.6667, 0.2218], ["Ga", 0.3333, 0.1667, 0.2218], ["Ga", 0.5, 0.5, 0.2218], ["Ga", 0.6667, 0.8333, 0.2218], ["Ga", 0.5, 0.0, 0.2218], ["Ga", 0.6667, 0.3333, 0.2218], ["Ga", 0.8333, 0.6667, 0.2218], ["Ga", 0.8333, 0.1667, 0.2218], ["N", 0.1667, 0.6667, 0.2355], ["N", 0.3333, 1.0, 0.2355], ["N", 0.1667, 0.1667, 0.2355], ["N", 0.3333, 0.5, 0.2355], ["N", 0.5, 0.8333, 0.2355], ["N", 0.5, 0.3333, 0.2355], ["N", 0.6667, 0.6667, 0.2355], ["N", 0.8333, 1.0, 0.2355], ["N", 0.6667, 0.1667, 0.2355], ["N", 0.8333, 0.5, 0.2355], ["N", 0.0, 0.8333, 0.2355], ["N", 1.0, 0.3333, 0.2355], ["H", 0.3333, 1.0, 0.2573], ["H", 0.1667, 0.1667, 0.2573], ["H", 0.3333, 0.5, 0.2573], ["H", 0.5, 0.8333, 0.2573], ["H", 0.6667, 0.6667, 0.2573], ["H", 0.6667, 0.1667, 0.2573], ["H", 0.8333, 0.5, 0.2573], ["H", 0.0, 0.8333, 0.2573], ["H", 1.0, 0.3333, 0.2573], ["O", 0.2076, 0.3095, 0.7675], ["Ta", 0.2163, 0.9083, 0.8317], ["O", 0.8438, 0.4968, 0.7172], ["O", 0.7969, 0.9928, 0.7409], ["N", 0.6285, 0.6806, 0.7432], ["O", 0.5786, 0.8361, 0.792], ["O", 0.4318, 0.2582, 0.7876], ["O", 0.2633, 0.4466, 0.9138], ["O", 0.4702, 0.6425, 0.682], ["O", 0.596, 0.3089, 0.8362], ["O", 0.8161, 0.2587, 0.7409], ["O", 0.0339, 0.4933, 0.9609], ["Ti", 0.5527, 0.1208, 0.8447], ["Ti", 0.6646, 0.5087, 0.9391], ["O", 0.3285, 0.3299, 0.8604], ["N", 0.7742, 0.9413, 0.9101], ["N", 0.6928, 0.8498, 0.9631], ["O", 0.4791, 0.4256, 0.9101], ["Ta", 0.2173, 0.1272, 0.8693], ["Ta", 0.88, 0.2771, 0.8185], ["O", 0.2244, 0.8343, 0.6866], ["Ta", 0.2965, 0.9959, 0.6563], ["N", 0.793, 0.3522, 0.7947], ["Ti", 0.1633, 0.6872, 0.6552], ["O", 0.2147, 0.6694, 0.9168], ["O", 0.064, 0.1083, 0.8475], ["Ta", 0.1368, 0.6029, 0.8504], ["Ti", 0.7056, 0.0848, 0.7299], ["Ta", 0.6552, 0.1757, 0.6609], ["O", 0.7736, 0.9172, 0.8487], ["O", 0.5715, 0.9909, 0.8672], ["O", 0.2912, 0.1428, 0.6362], ["Ta", 0.2539, 0.5088, 0.7671], ["O", 0.6078, 0.2493, 0.6938], ["O", 0.0139, 0.5474, 0.6398], ["O", 0.208, 0.0551, 0.6862], ["N", 0.9983, 0.144, 0.6864], ["O", 0.6734, 0.373, 0.9579], ["O", 0.8114, 0.8215, 0.796], ["Ti", 0.4477, 0.5128, 0.709], ["N", 0.3495, 0.0852, 0.8485], ["N", 0.4835, 0.0348, 0.6434], ["O", 0.2818, 0.9066, 0.793], ["N", 0.0696, 0.4988, 0.7651], ["Ta", 0.7922, 0.8345, 0.7256], ["O", 0.5426, 0.0532, 0.8104], ["O", 0.9704, 0.8416, 0.7258], ["O", 0.9966, 0.0428, 0.6387], ["N", 0.2135, 0.1587, 0.9101], ["O", 0.4866, 0.4684, 0.9611], ["Ta", 0.9313, 0.708, 0.8823], ["Ta", 0.6426, 0.8765, 0.8795], ["O", 0.4999, 0.974, 0.9606], ["Ta", 0.6096, 0.6882, 0.7834], ["O", 0.447, 0.3579, 0.7303], ["O", 0.6949, 0.326, 0.6373], ["Ta", 0.6744, 0.9783, 0.9417], ["Ti", 0.1558, 0.9892, 0.9362], ["O", 0.2014, 0.8626, 0.9608], ["O", 0.2827, 0.7968, 0.8492], ["O", 0.0535, 0.4291, 0.8281], ["Ti", 0.6513, 0.4096, 0.7149], ["Ti", 0.8998, 0.7161, 0.8072], ["O", 0.3229, 0.5453, 0.7309], ["Ta", 0.6215, 0.3701, 0.7989], ["Ti", 0.4581, 0.903, 0.783], ["N", 0.7934, 0.6668, 0.959], ["Ta", 0.385, 0.493, 0.8816], ["Ta", 0.877, 0.4482, 0.7554], ["O", 0.2416, 0.0668, 0.7436], ["Ti", 0.324, 0.2474, 0.7578], ["Ti", 0.1875, 0.531, 0.9426], ["O", 0.2671, 0.549, 0.8638], ["O", 0.665, 0.3925, 0.7552], ["O", 0.6263, 0.5352, 0.6936], ["N", 0.5018, 0.5378, 0.6359], ["O", 0.0699, 0.6839, 0.8177], ["O", 0.7087, 0.0723, 0.69], ["O", 0.5357, 0.9914, 0.7491], ["N", 0.1807, 0.8373, 0.6339], ["N", 0.771, 0.8441, 0.687], ["Ti", 0.8459, 0.0214, 0.6652], ["O", 0.3132, 0.3762, 0.6843], ["O", 0.3259, 0.675, 0.9632], ["Ti", 0.1464, 0.1877, 0.6657], ["O", 0.8527, 0.6908, 0.8454], ["O", 0.7682, 0.5979, 0.9035], ["O", 0.2964, 0.6497, 0.6389], ["O", 0.0994, 0.9019, 0.8656], ["O", 0.5052, 0.8625, 0.9144], ["O", 0.1977, 0.3588, 0.9615], ["Ti", 0.6645, 0.6847, 0.658], ["Ti", 0.8511, 0.8439, 0.9409], ["N", 0.3146, 0.7018, 0.7807], ["O", 0.5446, 0.6743, 0.8757], ["O", 0.8015, 0.1467, 0.9601], ["O", 0.7957, 0.143, 0.6397], ["O", 0.312, 0.1696, 0.9609], ["N", 0.0109, 0.9794, 0.9599], ["O", 0.1786, 0.7884, 0.7417], ["O", 0.6806, 0.5629, 0.8015], ["O", 0.8972, 0.1225, 0.805], ["O", 0.426, 0.5409, 0.7891], ["Ta", 0.3221, 0.3215, 0.9378], ["O", 0.9979, 0.8466, 0.915], ["Ti", 0.3487, 0.5105, 0.6541], ["Ti", 0.917, 0.9877, 0.8235], ["Ti", 0.1479, 0.7027, 0.7775], ["O", 0.0463, 0.9065, 0.8119], ["O", 0.7658, 0.2219, 0.8488], ["O", 0.3009, 0.9626, 0.9129], ["O", 0.1834, 0.341, 0.638], ["Ta", 0.1584, 0.9143, 0.7195], ["N", 0.0101, 0.5927, 0.8773], ["Ta", 0.3378, 0.8454, 0.9336], ["O", 0.9248, 0.6361, 0.7729], ["O", 0.6857, 0.8443, 0.6375], ["O", 0.7959, 0.6694, 0.6388]]}, "structure_after_r2scan": {"lattice_angstrom": [[9.567, 5.524, 0.0], [-9.567, 5.524, 0.0], [0.0, 0.0, 46.83]], "sites_fractional": [["Ga", 0.997, 0.5037, 0.6004], ["Ga", 0.1635, 0.8341, 0.5947], ["Ga", 0.998, 0.0043, 0.5998], ["Ga", 0.1644, 0.3336, 0.599], ["Ga", 0.3292, 0.6666, 0.5982], ["Ga", 0.3289, 0.1682, 0.5971], ["Ga", 0.5011, 0.5037, 0.5974], ["Ga", 0.6669, 0.8343, 0.5992], ["Ga", 0.4966, 0.0039, 0.6007], ["Ga", 0.6687, 0.3359, 0.5991], ["Ga", 0.8286, 0.6684, 0.6002], ["Ga", 0.8286, 0.1649, 0.5998], ["N", 0.1634, 0.6649, 0.5841], ["N", 0.3339, 0.0034, 0.5842], ["N", 0.1632, 0.1685, 0.5845], ["N", 0.3296, 0.5008, 0.5847], ["N", 0.4974, 0.8362, 0.5872], ["N", 0.5001, 0.3337, 0.5859], ["N", 0.6665, 0.6701, 0.5839], ["N", 0.8321, 0.0025, 0.5853], ["N", 0.6636, 0.1659, 0.5855], ["N", 0.8329, 0.504, 0.5859], ["N", 0.9952, 0.8361, 0.5857], ["N", 0.9959, 0.3349, 0.5873], ["Ga", 0.1661, 0.6653, 0.543], ["Ga", 0.3348, 0.001, 0.543], ["Ga", 0.1656, 0.1667, 0.5433], ["Ga", 0.3326, 0.5, 0.5434], ["Ga", 0.5, 0.8342, 0.5444], ["Ga", 0.5006, 0.3335, 0.5438], ["Ga", 0.6673, 0.6676, 0.5433], ["Ga", 0.8333, 0.0004, 0.5439], ["Ga", 0.6662, 0.1661, 0.544], ["Ga", 0.8337, 0.5011, 0.5441], ["Ga", 0.9978, 0.8337, 0.5438], ["Ga", 0.9992, 0.3336, 0.5445], ["N", 0.0, 0.5, 0.53], ["N", 0.1667, 0.8333, 0.53], ["N", 0.0, 0.0, 0.53], ["N", 0.1667, 0.3333, 0.53], ["N", 0.3333, 0.6667, 0.53], ["N", 0.3333, 0.1667, 0.53], ["N", 0.5, 0.5, 0.53], ["N", 0.6667, 0.8333, 0.53], ["N", 0.5, 0.0, 0.53], ["N", 0.6667, 0.3333, 0.53], ["N", 0.8333, 0.6667, 0.53], ["N", 0.8333, 0.1667, 0.53], ["Ga", 0.0, 0.5, 0.4882], ["Ga", 0.1667, 0.8333, 0.4882], ["Ga", 0.0, 0.0, 0.4882], ["Ga", 0.1667, 0.3333, 0.4882], ["Ga", 0.3333, 0.6667, 0.4882], ["Ga", 0.3333, 0.1667, 0.4882], ["Ga", 0.5, 0.5, 0.4882], ["Ga", 0.6667, 0.8333, 0.4882], ["Ga", 0.5, 0.0, 0.4882], ["Ga", 0.6667, 0.3333, 0.4882], ["Ga", 0.8333, 0.6667, 0.4882], ["Ga", 0.8333, 0.1667, 0.4882], ["N", 0.1667, 0.6667, 0.4745], ["N", 0.3333, 1.0, 0.4745], ["N", 0.1667, 0.1667, 0.4745], ["N", 0.3333, 0.5, 0.4745], ["N", 0.5, 0.8333, 0.4745], ["N", 0.5, 0.3333, 0.4745], ["N", 0.6667, 0.6667, 0.4745], ["N", 0.8333, 1.0, 0.4745], ["N", 0.6667, 0.1667, 0.4745], ["N", 0.8333, 0.5, 0.4745], ["N", 0.0, 0.8333, 0.4745], ["N", 1.0, 0.3333, 0.4745], ["Ga", 0.1667, 0.6667, 0.4328], ["Ga", 0.3333, 1.0, 0.4328], ["Ga", 0.1667, 0.1667, 0.4328], ["Ga", 0.3333, 0.5, 0.4328], ["Ga", 0.5, 0.8333, 0.4328], ["Ga", 0.5, 0.3333, 0.4328], ["Ga", 0.6667, 0.6667, 0.4328], ["Ga", 0.8333, 1.0, 0.4328], ["Ga", 0.6667, 0.1667, 0.4328], ["Ga", 0.8333, 0.5, 0.4328], ["Ga", 0.0, 0.8333, 0.4328], ["Ga", 1.0, 0.3333, 0.4328], ["N", 0.0, 0.5, 0.4191], ["N", 0.1667, 0.8333, 0.4191], ["N", 0.0, 0.0, 0.4191], ["N", 0.1667, 0.3333, 0.4191], ["N", 0.3333, 0.6667, 0.4191], ["N", 0.3333, 0.1667, 0.4191], ["N", 0.5, 0.5, 0.4191], ["N", 0.6667, 0.8333, 0.4191], ["N", 0.5, 0.0, 0.4191], ["N", 0.6667, 0.3333, 0.4191], ["N", 0.8333, 0.6667, 0.4191], ["N", 0.8333, 0.1667, 0.4191], ["Ga", 0.0, 0.5, 0.3773], ["Ga", 0.1667, 0.8333, 0.3773], ["Ga", 0.0, 0.0, 0.3773], ["Ga", 0.1667, 0.3333, 0.3773], ["Ga", 0.3333, 0.6667, 0.3773], ["Ga", 0.3333, 0.1667, 0.3773], ["Ga", 0.5, 0.5, 0.3773], ["Ga", 0.6667, 0.8333, 0.3773], ["Ga", 0.5, 0.0, 0.3773], ["Ga", 0.6667, 0.3333, 0.3773], ["Ga", 0.8333, 0.6667, 0.3773], ["Ga", 0.8333, 0.1667, 0.3773], ["N", 0.1667, 0.6667, 0.3636], ["N", 0.3333, 1.0, 0.3636], ["N", 0.1667, 0.1667, 0.3636], ["N", 0.3333, 0.5, 0.3636], ["N", 0.5, 0.8333, 0.3636], ["N", 0.5, 0.3333, 0.3636], ["N", 0.6667, 0.6667, 0.3636], ["N", 0.8333, 1.0, 0.3636], ["N", 0.6667, 0.1667, 0.3636], ["N", 0.8333, 0.5, 0.3636], ["N", 0.0, 0.8333, 0.3636], ["N", 1.0, 0.3333, 0.3636], ["H", 0.3333, 1.0, 0.3418], ["H", 0.1667, 0.1667, 0.3418], ["H", 0.3333, 0.5, 0.3418], ["H", 0.5, 0.8333, 0.3418], ["H", 0.6667, 0.6667, 0.3418], ["H", 0.6667, 0.1667, 0.3418], ["H", 0.8333, 0.5, 0.3418], ["H", 0.0, 0.8333, 0.3418], ["H", 1.0, 0.3333, 0.3418], ["Ga", 0.004, 0.4982, 0.9995], ["Ga", 0.1692, 0.8325, 0.0001], ["Ga", 0.002, 0.9975, 0.9996], ["Ga", 0.169, 0.3315, 0.0011], ["Ga", 0.3372, 0.6678, 0.0027], ["Ga", 0.3346, 0.165, 0.0011], ["Ga", 0.5012, 0.4973, 0.0007], ["Ga", 0.6712, 0.8309, 0.0022], ["Ga", 0.5025, 0.9982, 0.0003], ["Ga", 0.67, 0.3354, 0.9977], ["Ga", 0.8326, 0.6648, 0.9988], ["Ga", 0.8339, 0.1638, 0.9993], ["N", 0.168, 0.6663, 0.0141], ["N", 0.3367, 0.9996, 0.0137], ["N", 0.1678, 0.165, 0.014], ["N", 0.3356, 0.4991, 0.0143], ["N", 0.504, 0.8338, 0.0148], ["N", 0.5027, 0.3306, 0.0137], ["N", 0.666, 0.6618, 0.0147], ["N", 0.8387, 0.0013, 0.0145], ["N", 0.6678, 0.1683, 0.0126], ["N", 0.8374, 0.4993, 0.0125], ["N", 0.0013, 0.8294, 0.0136], ["N", 0.0008, 0.3299, 0.0133], ["Ga", 0.166, 0.6667, 0.0556], ["Ga", 0.3339, 0.9999, 0.0554], ["Ga", 0.1662, 0.1661, 0.0555], ["Ga", 0.334, 0.4998, 0.0558], ["Ga", 0.5009, 0.8339, 0.056], ["Ga", 0.501, 0.333, 0.0552], ["Ga", 0.6667, 0.6658, 0.0558], ["Ga", 0.8348, 0.001, 0.0555], ["Ga", 0.6669, 0.1676, 0.0547], ["Ga", 0.8337, 0.5001, 0.0546], ["Ga", 0.9997, 0.8325, 0.0551], ["Ga", 0.9997, 0.3326, 0.0551], ["N", 0.0, 0.5, 0.0691], ["N", 0.1667, 0.8333, 0.0691], ["N", 0.0, 0.0, 0.0691], ["N", 0.1667, 0.3333, 0.0691], ["N", 0.3333, 0.6667, 0.0691], ["N", 0.3333, 0.1667, 0.0691], ["N", 0.5, 0.5, 0.0691], ["N", 0.6667, 0.8333, 0.0691], ["N", 0.5, 0.0, 0.0691], ["N", 0.6667, 0.3333, 0.0691], ["N", 0.8333, 0.6667, 0.0691], ["N", 0.8333, 0.1667, 0.0691], ["Ga", 0.0, 0.5, 0.1109], ["Ga", 0.1667, 0.8333, 0.1109], ["Ga", 0.0, 0.0, 0.1109], ["Ga", 0.1667, 0.3333, 0.1109], ["Ga", 0.3333, 0.6667, 0.1109], ["Ga", 0.3333, 0.1667, 0.1109], ["Ga", 0.5, 0.5, 0.1109], ["Ga", 0.6667, 0.8333, 0.1109], ["Ga", 0.5, 0.0, 0.1109], ["Ga", 0.6667, 0.3333, 0.1109], ["Ga", 0.8333, 0.6667, 0.1109], ["Ga", 0.8333, 0.1667, 0.1109], ["N", 0.1667, 0.6667, 0.1246], ["N", 0.3333, 1.0, 0.1246], ["N", 0.1667, 0.1667, 0.1246], ["N", 0.3333, 0.5, 0.1246], ["N", 0.5, 0.8333, 0.1246], ["N", 0.5, 0.3333, 0.1246], ["N", 0.6667, 0.6667, 0.1246], ["N", 0.8333, 1.0, 0.1246], ["N", 0.6667, 0.1667, 0.1246], ["N", 0.8333, 0.5, 0.1246], ["N", 0.0, 0.8333, 0.1246], ["N", 1.0, 0.3333, 0.1246], ["Ga", 0.1667, 0.6667, 0.1664], ["Ga", 0.3333, 1.0, 0.1664], ["Ga", 0.1667, 0.1667, 0.1664], ["Ga", 0.3333, 0.5, 0.1664], ["Ga", 0.5, 0.8333, 0.1664], ["Ga", 0.5, 0.3333, 0.1664], ["Ga", 0.6667, 0.6667, 0.1664], ["Ga", 0.8333, 1.0, 0.1664], ["Ga", 0.6667, 0.1667, 0.1664], ["Ga", 0.8333, 0.5, 0.1664], ["Ga", 0.0, 0.8333, 0.1664], ["Ga", 1.0, 0.3333, 0.1664], ["N", 0.0, 0.5, 0.18], ["N", 0.1667, 0.8333, 0.18], ["N", 0.0, 0.0, 0.18], ["N", 0.1667, 0.3333, 0.18], ["N", 0.3333, 0.6667, 0.18], ["N", 0.3333, 0.1667, 0.18], ["N", 0.5, 0.5, 0.18], ["N", 0.6667, 0.8333, 0.18], ["N", 0.5, 0.0, 0.18], ["N", 0.6667, 0.3333, 0.18], ["N", 0.8333, 0.6667, 0.18], ["N", 0.8333, 0.1667, 0.18], ["Ga", 0.0, 0.5, 0.2218], ["Ga", 0.1667, 0.8333, 0.2218], ["Ga", 0.0, 0.0, 0.2218], ["Ga", 0.1667, 0.3333, 0.2218], ["Ga", 0.3333, 0.6667, 0.2218], ["Ga", 0.3333, 0.1667, 0.2218], ["Ga", 0.5, 0.5, 0.2218], ["Ga", 0.6667, 0.8333, 0.2218], ["Ga", 0.5, 0.0, 0.2218], ["Ga", 0.6667, 0.3333, 0.2218], ["Ga", 0.8333, 0.6667, 0.2218], ["Ga", 0.8333, 0.1667, 0.2218], ["N", 0.1667, 0.6667, 0.2355], ["N", 0.3333, 1.0, 0.2355], ["N", 0.1667, 0.1667, 0.2355], ["N", 0.3333, 0.5, 0.2355], ["N", 0.5, 0.8333, 0.2355], ["N", 0.5, 0.3333, 0.2355], ["N", 0.6667, 0.6667, 0.2355], ["N", 0.8333, 1.0, 0.2355], ["N", 0.6667, 0.1667, 0.2355], ["N", 0.8333, 0.5, 0.2355], ["N", 0.0, 0.8333, 0.2355], ["N", 1.0, 0.3333, 0.2355], ["H", 0.3333, 1.0, 0.2573], ["H", 0.1667, 0.1667, 0.2573], ["H", 0.3333, 0.5, 0.2573], ["H", 0.5, 0.8333, 0.2573], ["H", 0.6667, 0.6667, 0.2573], ["H", 0.6667, 0.1667, 0.2573], ["H", 0.8333, 0.5, 0.2573], ["H", 0.0, 0.8333, 0.2573], ["H", 1.0, 0.3333, 0.2573], ["O", 0.219, 0.3033, 0.7688], ["Ta", 0.2264, 0.9007, 0.8319], ["O", 0.8538, 0.4918, 0.7166], ["O", 0.8059, 0.9893, 0.741], ["N", 0.6413, 0.6765, 0.7433], ["O", 0.5896, 0.8302, 0.792], ["O", 0.4428, 0.2479, 0.7872], ["O", 0.2751, 0.4437, 0.9139], ["O", 0.4737, 0.6363, 0.6821], ["O", 0.6096, 0.3056, 0.8357], ["O", 0.8258, 0.2529, 0.7398], ["O", 0.0405, 0.4901, 0.9612], ["Ti", 0.5651, 0.1176, 0.8444], ["Ti", 0.6701, 0.5028, 0.9392], ["O", 0.3387, 0.3217, 0.8605], ["N", 0.7804, 0.9374, 0.9102], ["N", 0.6967, 0.8439, 0.9627], ["O", 0.4856, 0.4155, 0.9104], ["Ta", 0.227, 0.1211, 0.8693], ["Ta", 0.8919, 0.2694, 0.8176], ["O", 0.2307, 0.8312, 0.6864], ["Ta", 0.3002, 0.9926, 0.6566], ["N", 0.8028, 0.3437, 0.7937], ["Ti", 0.1649, 0.6831, 0.6552], ["O", 0.2206, 0.6632, 0.9167], ["O", 0.072, 0.0987, 0.8483], ["Ta", 0.1466, 0.5954, 0.8502], ["Ti", 0.7132, 0.0786, 0.7293], ["Ta", 0.6599, 0.1714, 0.6608], ["O", 0.7821, 0.9093, 0.8492], ["O", 0.5827, 0.9897, 0.8674], ["O", 0.2905, 0.1361, 0.6361], ["Ta", 0.2639, 0.5019, 0.7676], ["O", 0.613, 0.2422, 0.6942], ["O", 0.0164, 0.5423, 0.6399], ["O", 0.2136, 0.0515, 0.6866], ["N", 0.0009, 0.1374, 0.6866], ["O", 0.6765, 0.3675, 0.9584], ["O", 0.8215, 0.8143, 0.7966], ["Ti", 0.4524, 0.5036, 0.7088], ["N", 0.3602, 0.0776, 0.8485], ["N", 0.4866, 0.0322, 0.6433], ["O", 0.2915, 0.8966, 0.7932], ["N", 0.0799, 0.4905, 0.7645], ["Ta", 0.8017, 0.8319, 0.7257], ["O", 0.5521, 0.0465, 0.8103], ["O", 0.9784, 0.8362, 0.7261], ["O", 0.9994, 0.0384, 0.6389], ["N", 0.221, 0.1527, 0.9102], ["O", 0.4915, 0.4643, 0.9612], ["Ta", 0.9414, 0.7014, 0.8825], ["Ta", 0.6501, 0.8715, 0.8795], ["O", 0.5047, 0.9688, 0.9607], ["Ta", 0.6209, 0.6819, 0.7835], ["O", 0.4553, 0.3533, 0.7303], ["O", 0.6968, 0.322, 0.6375], ["Ta", 0.6796, 0.9741, 0.9417], ["Ti", 0.1621, 0.9842, 0.9361], ["O", 0.2066, 0.8576, 0.9609], ["O", 0.2937, 0.7887, 0.8489], ["O", 0.0636, 0.4217, 0.8278], ["Ti", 0.6622, 0.4067, 0.7146], ["Ti", 0.909, 0.7071, 0.8074], ["O", 0.3329, 0.5395, 0.7314], ["Ta", 0.6327, 0.3632, 0.7981], ["Ti", 0.4701, 0.8968, 0.7831], ["N", 0.7963, 0.662, 0.9592], ["Ta", 0.3952, 0.4869, 0.8814], ["Ta", 0.8883, 0.4422, 0.7549], ["O", 0.248, 0.0607, 0.7443], ["Ti", 0.3344, 0.2417, 0.758], ["Ti", 0.1925, 0.525, 0.9425], ["O", 0.2761, 0.5403, 0.8637], ["O", 0.6757, 0.389, 0.7546], ["O", 0.6316, 0.5295, 0.6932], ["N", 0.5047, 0.5312, 0.6363], ["O", 0.0788, 0.6755, 0.8177], ["O", 0.7111, 0.0643, 0.6892], ["O", 0.5455, 0.9859, 0.749], ["N", 0.1815, 0.8334, 0.6344], ["N", 0.7741, 0.8373, 0.6871], ["Ti", 0.8484, 0.0148, 0.6653], ["O", 0.3166, 0.3695, 0.6841], ["O", 0.331, 0.6698, 0.9631], ["Ti", 0.149, 0.1818, 0.6654], ["O", 0.8625, 0.6828, 0.8456], ["O", 0.779, 0.5913, 0.9041], ["O", 0.2989, 0.6461, 0.6389], ["O", 0.1102, 0.8934, 0.8658], ["O", 0.5108, 0.8566, 0.9143], ["O", 0.2018, 0.3535, 0.9614], ["Ti", 0.6691, 0.6808, 0.6582], ["Ti", 0.856, 0.8383, 0.9405], ["N", 0.3237, 0.6937, 0.7812], ["O", 0.5548, 0.6688, 0.8767], ["O", 0.8034, 0.1415, 0.9604], ["O", 0.8001, 0.1405, 0.6395], ["O", 0.314, 0.1639, 0.9612], ["N", 0.0135, 0.9739, 0.9598], ["O", 0.1903, 0.7846, 0.7416], ["O", 0.6933, 0.5565, 0.8012], ["O", 0.9094, 0.1136, 0.8048], ["O", 0.4383, 0.5352, 0.7896], ["Ta", 0.3282, 0.3164, 0.9378], ["O", 0.004, 0.8422, 0.9152], ["Ti", 0.3527, 0.5067, 0.6545], ["Ti", 0.9253, 0.9787, 0.8237], ["Ti", 0.1587, 0.6982, 0.7776], ["O", 0.0556, 0.8973, 0.8121], ["O", 0.7808, 0.218, 0.8481], ["O", 0.3064, 0.9573, 0.9131], ["O", 0.1857, 0.3382, 0.6383], ["Ta", 0.1664, 0.9092, 0.72], ["N", 0.0215, 0.5875, 0.8774], ["Ta", 0.3435, 0.8392, 0.9334], ["O", 0.9395, 0.6295, 0.7727], ["O", 0.6876, 0.8399, 0.638], ["O", 0.8011, 0.6676, 0.6388]]}, "definitions": "The barrier for holes is the channel's valence edge less the insulator's, and that for electrons is the insulator's conduction edge less the channel's. By our own rule, the glass's valence edge passes over one filled level for every 20 anions, which in oxides usually puts it 0.2 to 0.7 eV under the highest, and with nitrogen can put it further. Its conduction edge passes over up to as many empty levels that are spread over fewer than ten atoms.", "run_times": ["r²SCAN and HSE06 on the channel's crystal (4 atoms): 11 s on 16 vCPUs (Intel Xeon).", "melt, quench and vibrations of the glass with PET-MAD, 6 runs (103 atoms): 1,838 to 2,485 s each on 4 vCPUs (AMD EPYC).", "r²SCAN relaxation of the glass in the DFT code, 6 runs (103 atoms): 249 to 842 s each on 16 vCPUs (AMD EPYC, Intel Xeon).", "levels of the glass in the DFT code, once with HSE06 and twice with dielectric-dependent PBE0, 6 runs (103 atoms): 284 to 391 s each on 16 vCPUs (AMD EPYC, Intel Xeon).", "melt and quench of the insulator on the channel with PET-MAD, 10 runs (286 atoms): 745 to 3,928 s each on 16 vCPUs (AMD EPYC, Intel Xeon).", "r²SCAN relaxation of the stack in the DFT code, 10 runs (376 atoms): 342 to 1,274 s each on 16 vCPUs (AMD EPYC, Intel Xeon)."]}